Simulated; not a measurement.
{"formula": "Li3PSe4", "space_group": "P-43m", "property": "band gap", "method": {"name": "HSE06, without phonons or spin–orbit coupling, but for the values that name the coupling", "program": "dft", "known_error": "In our tests on 150 semiconductors to which it gave 1 to 4 eV, HSE06 missed the measured gap by 0.3 eV on average, and was up to about 1 eV too narrow in ionic ones."}, "values": {"band_gap_eV": 2.99, "gap_type": "indirect", "valence_top_at": "M", "conduction_bottom_at": "R", "least_direct_gap_eV": 3.1, "least_direct_gap_at": "R", "band_gap_with_spin_orbit_eV": 2.98}, "structure": {"cell": {"a": 6.195}, "sites": [["Li", "3c", 0, 0.5, 0.5], ["P", "1b", 0.5, 0.5, 0.5], ["Se", "4e", 0.2936, 0.2936, 0.2936]], "relaxed_in": "r²SCAN+rVV10", "starting_structure": "a calculated one from the Open Quantum Materials Database"}, "ground_state": {"method": "r²SCAN+rVV10", "program": "dft", "energy_above_hull_meV_per_atom": 57, "band_gap_eV": 2.29, "magnetic_order": "none"}, "notes_on_the_results": {"notes": ["The gap with spin–orbit coupling is HSE06's, less the 0.01 eV that the coupling takes from the gap in r²SCAN on this structure.", "The remaining notes are on the crystal's structure and ground state.", "An estimate puts this formula's other structure higher. It rests on a stored DFT result in the DFT code's r²SCAN, shifted by a fit to the scale of the DFT code's r²SCAN+rVV10. Only the shift depends on a structure that a learned potential relaxed."]}, "run_times": {"this_property": ["HSE06 single point with band energies (8 atoms, 54 k-points, bands at 2 k-points): 12 s on 16 vCPUs (Intel Xeon).", "r²SCAN single point, 2 runs (8 atoms): 5 s (54 k-points) and 7 s (256 k-points) on 4 vCPUs (Intel Xeon).", "r²SCAN single point with band energies, 2 runs (8 atoms, 54 k-points): 5 s (bands at 6 k-points) and 8 s (bands at 19 k-points) on 4 vCPUs (Intel Xeon).", "r²SCAN+SOC single point with band energies (8 atoms, 54 k-points, with a search for the band edges over many further k-points): 16 s on 16 vCPUs (Intel Xeon).", "Together these used 9.1 vCPU-minutes.", "Of these, the runs added for a study of the band edges with spin–orbit coupling (methods run: r²SCAN, r²SCAN+SOC) used 5.9 vCPU-minutes.", "A calculation may also rest on runs that weren't added for it."]}}